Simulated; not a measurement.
{"fragment": "CH3", "formula": "CH3", "covered_by": "C6H6*, 3 in the cell, or 1.8 a nm²", "abbreviations": {"C6H6": "benzene, C6H6"}, "face": "tetragonal MoSi₂(112)", "about": "Part of a network of reactions for the thermal atomic layer deposition of MoSi2 on itself. The slab was cut from the crystal at rev-vdW-DF2's lattice (a = 3.215, c = 7.867 Å), and is 8.3 Å thick, with its lowest 57% of atoms held and Si outermost. In rev-vdW-DF2 it had the lowest surface energy of 19 endings of 9 low-index faces that aren't polar, each in its smallest cell, at chemical potentials midway between those of the film's equilibria with its two neighbouring solids. In rev-vdW-DF2's tests of this slab with Cl, CO and an adatom, a finer k-mesh than the energies' moved an energy of adsorption by up to 0.02 eV (1.8%), a wider cell (where the site was the same) by 0.03 eV (2.3%), and more held layers by 0.09 eV (7.4%), where the percentages are of those energies' mean size. Its outer atoms shift off their symmetric places, in patterns that lie within 0.02 eV a cell of one another. The film is taken to be this form of the crystal, though it may grow in another, or be amorphous.", "method": "Plane-wave PAW DFT in our DFT code. rev-vdW-DF2 made the structures and vibrations, from starts that learned potentials proposed, and r²SCAN+rVV10, optB88-vdW and RPBE are single points on those structures. optB88-vdW is close kin to rev-vdW-DF2, so their agreement shows little. RPBE has no dispersion, so it binds large fragments too weakly, to the slab and to each other. A star marks what is adsorbed. Energies are electronic, with no zero-point energy unless they say so. PET-MAD ran with D3 dispersion. The slab is Mo32Si80, with its lowest 64 atoms held, in a cell of 1.65 nm² by 25 Å, with a dipole correction. Its k-mesh is 2×2 shifted for structures and 2×2 shifted for energies, which are extrapolated from a Gaussian smearing of 0.2 eV. Each energy had a search for lower electronic states. rev-vdW-DF2's also tested for a magnet, and the other methods have spin only where it found one. In a bond or a structure the slab's atoms are marked (s) and the layer's (l), and z is from the slab's highest atom under the layer alone. Atoms count as bonded within 1.22 times the sum of their covalent radii plus 0.1 Å, and hollows of different stacking aren't told apart. Wavenumbers are with the slab held still, so by the reduced mass the stretch of a bond to one of its atoms is too low, by up to about half where that atom is much the lighter. The layer is held still too, so the stretch of a heavy atom's bond to one of its light atoms can be several times too low. The layer's copies are spectators, and whatever the equation names is added to them. Every structure has that same count, which stay whole on the slab but are arranged anew, and its energy is taken against the layer alone, as its own search arranged it, which needn't be the lowest way. What is added can squeeze the spectators into the rest of a small cell, which can cost more than on a wide face at this coverage. Only a metal atom that is added, bare or in a complex, may bond to spectators, and not if one of its ligands is their like. Any other bond to one counts as another species, and so as another step. Whether such a layer would form, or last at a process's temperature, isn't tested here.", "the_layer_alone_in_rev-vdW-DF2": {"copies_by_their_bonds": {"C to 1 Si (×2)": 3}}, "known_errors": ["Against 9 binding energies of H, O and small molecules on Ru, Rh and Ir, derived from measurements, the mean absolute error was 0.33 eV (29% of the mean size) in rev-vdW-DF2, 0.49 (43%) in r²SCAN+rVV10, 0.33 (29%) in optB88-vdW and 0.29 (25%) in RPBE. In rev-vdW-DF2, all of them were too strong. RPBE's error is mostly that of NH₃ and two alkanes, which it binds too weakly or not at all. In rev-vdW-DF2, 7 differences between them of over 0.2 eV (0.61 on average) were 25% off, and 100% had the right sign. So rev-vdW-DF2 missed our pass mark (0.2 eV and 25%, with differences under 50% off and 85% right in sign). Trends between faces are barely tested. No measured case had a halogen, a precursor or a large ligand, or was on Mo or a compound.", "That check is of clean faces. Among spectators only two values were checked, water's binding among O on Ru and CO's barrier to burning among O on Rh (with 0.44 of a layer, against the measured 0.5), and the mean absolute error was 0.18 eV (20% of the mean size) in rev-vdW-DF2, 0.33 (37%) in r²SCAN+rVV10, 0.18 (21%) in optB88-vdW and 0.27 (30%) in RPBE. These are too few for a pass.", "A lower arrangement may exist. A fragment that is no step's reactant has seldom had such a start.", "Of 161 random states and tops on covered faces, a search twice as long from another seed found one lower by over 0.1 eV for 29 (18%), by 1.12 eV at most, and only a higher one for 25. It found one for 1 of the 2 that had none.", "In 14 random cases with no spin in the narrower cells, VASP's r²SCAN+rVV10 gave the saddles' heights over their two ends within 0.008 eV of this program's on average (1.0% of their mean size), and 0.04 eV at worst."], "search": "The learned potential PET-MAD relaxed 128 starts, and then 64 changes to the lowest. Some were set aside, as a spectator rose out of contact with the slab (29 starts); a spectator broke up (12 starts); it bonded to a spectator (9 starts). Another learned potential relaxed the lowest again. DFT relaxed 3 of the proposed structures.", "reaction": "CH3(g) → CH3*", "its_energy_eV": {"covered": {"rev-vdW-DF2": -2.58, "r²SCAN+rVV10": -2.48, "optB88-vdW": -2.58, "RPBE": -2.13, "range": "0.45 eV, 18% of their mean size (0.10 eV without RPBE)", "signs": "agree"}, "clean": {"rev-vdW-DF2": -2.84, "r²SCAN+rVV10": -2.8, "optB88-vdW": -2.82, "RPBE": -2.48}}, "rise_from_the_clean_face_eV": {"rev-vdW-DF2": 0.26, "r²SCAN+rVV10": 0.32, "optB88-vdW": 0.24, "RPBE": 0.36, "range": "0.12 eV, 41% of their mean size (0.08 eV without RPBE)", "signs": "agree"}, "in_rev-vdW-DF2": {"bonded": "C to 1 Si", "bonded_on_the_clean_face": "C to 1 Si", "bonds_to_the_slab_Å": {"C1–Si(s)": [1.91]}, "own_bonds_Å": {"C1–H2": 1.1, "C1–H3": 1.1, "C1–H4": 1.1}, "bader_charge_e": -0.65, "bader_charges_e": {"C1": -0.67, "H2": 0.01, "H3": 0.01, "H4": 0.01}, "work_function_eV": {"the_layer_alone": 4.27, "with_it": 4.26}, "to_the_nearest_spectators_Å": ["H4–H(l) 2.16", "H3–H(l) 2.27", "H3–H(l) 3.51"], "structure_Å": "C1 0.00 0.00 1.90; H2 -0.12 -1.05 2.20; H3 -0.81 0.59 2.37; H4 0.97 0.36 2.28; Si(s) -0.09 0.13 0.00; H(l) 0.97 2.52 2.38; H(l) -2.52 -0.90 2.32; H(l) -3.13 3.22 2.51"}, "notes": ["Some of the clean face's values are from a cell of another width."], "doubts": ["Some of these results are doubtful; see the notes after them."], "notes_on_the_results": {"doubts": ["In rev-vdW-DF2 1 of 3 starts of CH3* didn't stay as they were. The lowest of those bonded to a spectator, or changed or pushed off one, 0.07 eV below the given state, which may be short-lived."]}, "run_times": ["a search for a fragment's layers with the learned potential PET-MAD (172 atoms): 1,796 s on 16 vCPUs (AMD EPYC).", "anneals by molecular dynamics, and relaxations with a learned potential, and not DFT (148 atoms): 67 s on one shared H100.", "relaxations with a learned potential, and not DFT, 2 runs (148 to 152 atoms): 2 to 3 s each on one shared H100.", "rev-vdW-DF2 relaxation of a slab in our DFT code, 7 runs (148 to 152 atoms): 127 to 1,770 s each on 16 vCPUs (AMD EPYC, Intel Xeon).", "rev-vdW-DF2 single point on a slab in our DFT code, with a search for lower electronic states, 3 runs (148 to 152 atoms): 31 to 280 s each on 16 vCPUs (AMD EPYC).", "a search for a fragment's poses with the learned potential PET-MAD (116 atoms): 166 s on 16 vCPUs (Intel Xeon).", "a search for a fragment's poses among spectators with the learned potential PET-MAD (152 atoms): 1,013 s on 16 vCPUs (Intel Xeon).", "r²SCAN+rVV10 single point on a slab in our DFT code, with a search for lower electronic states, 2 runs (148 to 152 atoms): 110 s each on 16 vCPUs (AMD EPYC).", "optB88-vdW single point on a slab in our DFT code, with a search for lower electronic states, 2 runs (148 to 152 atoms): 46 to 60 s each on 16 vCPUs (AMD EPYC, Intel Xeon).", "RPBE single point on a slab in our DFT code, with a search for lower electronic states, 2 runs (148 to 152 atoms): 46 to 57 s each on 16 vCPUs (AMD EPYC, Intel Xeon).", "rev-vdW-DF2 force constants of an adsorbate by finite differences in our DFT code (152 atoms): 431 s on 16 vCPUs (AMD EPYC)."]}